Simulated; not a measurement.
{"formula": "Ta4Fe5Zn", "space_group": "P4/mmm", "property": "magnetic ground state among collinear orders", "method": {"name": "r²SCAN", "program": "dft", "known_error": "On metals of V to Ni other than oxides and halides in our tests, it told rightly whether a magnet has a net moment or is an antiferromagnet in 82 of 96, made strong magnets' net moments 14% too large on average, and gave moments to 13 of 22 that have no magnetic order. Its competing phases and elements may have used any of our builds. Put on one zero, their energies agreed within 0.13 meV per atom in nine of ten, but about one magnetic run in fifty ended in another state."}, "notes": ["The moments are spins alone, and a site's is that within a sphere whose radius is about 0.4 of its atom's shortest bond.", "A label such as Ta1 counts that element's sites, in the structure's order.", "The values with spin–orbit coupling rest on a further run, with no atom moved and the spins started along c. All the others leave it out.", "r²SCAN puts the magnetic metals Cr, Fe and Co too low in energy beside many of their compounds, so one that has been made can seem unstable, most of all where that element is among its competing phases.", "Plain r²SCAN's moments in the antiferromagnetic metals that we tested were about right where the measured ones are large, but 1 to 2 μB too high where those are about 2 μB or less. Plain r²SCAN also gives moments, small or large, to many metals that have no magnetic order."], "caution": "Some of these results are doubtful; see the notes after them.", "structure": {"cell": {"a": 3.065, "c": 14.824}, "sites": [["Ta", "2g", 0, 0, 0.1036], ["Ta", "2g", 0, 0, 0.3116], ["Fe", "1c", 0.5, 0.5, 0], ["Fe", "2h", 0.5, 0.5, 0.2066], ["Fe", "2h", 0.5, 0.5, 0.406], ["Zn", "1b", 0, 0, 0.5]], "relaxed_in": "r²SCAN", "starting_structure": "a guess, made by putting other elements into a known structure and scaling its cell"}, "values": {"magnetic_order": "antiferromagnetic", "kind_of_order_is_decided_in_this_method": true, "net_moment_μB_per_formula_unit": 0.0, "site_moments_μB": {"Ta1": [0.32, -0.32], "Ta2": [0.11, -0.11], "Fe1": [1.64, -1.64], "Fe2": [1.54, -1.54], "Fe3": [1.79, -1.79]}, "with_spin_orbit": {"sizes_of_spin_moments_μB": {"Ta": {"from": 0.11, "to": 0.31}, "Fe": {"from": 1.54, "to": 1.8}}}, "without_it_on_the_same_k_points": {"sizes_of_spin_moments_μB": {"Ta": {"from": 0.11, "to": 0.32}, "Fe": {"from": 1.53, "to": 1.8}}}, "list_of_orders": [{"order": "the ground state's order (spins opposed in all of the Fe3–Fe3 pairs at 2.51 Å, all of the Fe2–Fe3 pairs at 3.02 Å and none of the Fe1–Fe2 pairs at 3.06 Å)", "energy_meV_per_magnetic_atom": -19.2}, {"order": "spins opposed in all of the Fe3–Fe3 pairs at 2.51 Å, all of the Fe2–Fe3 pairs at 3.02 Å and half of the Fe1–Fe2 pairs at 3.06 Å", "energy_meV_per_magnetic_atom": -10.4}, {"order": "spins opposed in all of the Fe3–Fe3 pairs at 2.51 Å, all of the Fe2–Fe3 pairs at 3.02 Å and all of the Fe1–Fe2 pairs at 3.06 Å", "energy_meV_per_magnetic_atom": -7.7}, {"order": "parallel spins", "energy_meV_per_magnetic_atom": 0}]}, "ground_state": {"method": "r²SCAN", "program": "dft", "energy_above_hull_meV_per_atom": 86}, "notes_on_the_results": {"notes": ["By their coarse meshes of k-points, the list's energies can be several meV off.", "Spins are opposed in all of the Fe3–Fe3 pairs at 2.79 Å and in all of the Fe2–Fe3 pairs at 2.96 Å.", "This is the lowest state found from 38 collinear starts. The list's distances and energies, per Fe, are from rougher runs with fewer k-points, on the structure relaxed from parallel spins. With the two compared states relaxed and with the full k-points, this state lies 46 meV per Fe below parallel spins. The list leaves out further states, from −7.0 up.", "This order ends lower than in the list, after a relaxation that strains the crystal by up to 1.1% and shifts atoms by up to 0.12 Å."]}}